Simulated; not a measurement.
{"formula": "KLuAgTe3", "space_group": "P2_1/m", "property": "orbital make-up of the electronic states", "method": {"name": "r²SCAN+rVV10, with Löwdin's projections of the states", "program": "our DFT code", "known_error": "In our tests on 61 crystals, our DFT code and VASP agreed within 0.05 eV on a centre and 1 point on a share nine times in ten, but another choice of orbitals often changes a share by 10 to 60% of itself, and typically moves a centre by 0.1 eV, or by 0.3 for an early metal's d and 0.7 for a metal's p."}, "notes": ["Our DFT code projects the states on free atoms' orbitals, made orthogonal by Löwdin's method, and our own script averages over energy, so counts and shares are approximate.", "A shell's centre is the mean energy of the middle 80% of its filled states, over all its element's atoms, and its marks are the means around their 10% and 90% points. Its count includes its share of the bonds, so a formally empty shell has one too.", "Energies are from the Fermi level, and states are counted down to −12 eV, or −17 for K 3p, Lu 5d, Te 5s and Te 5p. A shell may have gaps between its marks, so its centre is a mean and needn't be a level. Weight in a distant band can pull a mark far out, and the centre too.", "Densities of states are of both spins, and are converged to about 5%, except beside narrow peaks and in dips. Those at the Fermi level are averaged over about 0.1 eV, so beside a steep edge they take in its tail.", "The empty d shell of K isn't projected on, though those of Ca, Sr and Ba are. So the other atoms' figures take in part of that weight, and can read up to about a fifth higher than they would beside one of those three.", "The rest of the states lies in shells that aren't named, such as most elements' outer s, or in no orbital, as between the atoms. Most metals' empty p shells aren't projected on, so their neighbours' counts and shares take in part of that weight.", "The d shell of Lu is wide enough to take in part of the neighbours' states, so its weight in the filled states and at the Fermi level can be too high.", "r²SCAN puts Lu's filled 4f levels too high, so their centre is too shallow.", "These states are calculated without spin–orbit coupling, which would split Lu 4f and Te 5p."], "structure": {"cell": {"a": 9.45, "b": 4.221, "c": 10.339, "beta": 110.32}, "sites": [["K", "2e", 0.2061, 0.25, 0.2479], ["Ag", "2e", 0.0765, 0.25, 0.5958], ["Lu", "2e", 0.6763, 0.25, 0.1503], ["Te", "2e", 0.1108, 0.25, 0.874], ["Te", "2e", 0.5472, 0.25, 0.8391], ["Te", "2e", 0.7554, 0.25, 0.4592]], "relaxed_in": "r²SCAN+rVV10", "starting_structure": "a calculated one from the Alexandria database"}, "values": {"filled_shells": {"K 3p": {"electrons_per_atom": 6.0, "centre_eV": -13.7, "lower_mark_eV": -13.8, "upper_mark_eV": -13.6}, "Ag 4d": {"electrons_per_atom": 9.8, "centre_eV": -4.08, "lower_mark_eV": -4.8, "upper_mark_eV": -2.4}, "Lu 5d": {"electrons_per_atom": 2.0, "centre_eV": null, "lower_mark_eV": null, "upper_mark_eV": -0.7}, "Lu 4f": {"electrons_per_atom": 14.0, "centre_eV": -4.53, "lower_mark_eV": -4.6, "upper_mark_eV": -4.5}, "Te 5s": {"electrons_per_atom": 1.8, "centre_eV": -10.36, "lower_mark_eV": -11.0, "upper_mark_eV": -8.2}, "Te 5p": {"electrons_per_atom": 4.6, "centre_eV": -1.71, "lower_mark_eV": -3.8, "upper_mark_eV": -0.4}}, "states_at_the_fermi_level_per_eV_per_atom": 0.35, "mean_states_per_eV_per_atom_in_ranges_from_the_fermi_level": {"−1.5 to 0 eV": 0.97, "−0.3 to 0 eV": 0.6, "0 to 0.3 eV": 0.25, "0 to 1.5 eV": 0.11}, "shares_at_the_fermi_level_percent": {"Te 5p": 83, "Ag 4d": 8, "Lu 5d": 6, "Te 5s": 1, "the rest": 3}, "states_at_the_fermi_level_per_eV_per_atom_of_its_element": {"Ag 4d": 0.16, "Lu 5d": 0.12, "Lu 4f": 0.006, "Te 5s": 0.004, "Te 5p": 0.57}}, "ground_state": {"method": "r²SCAN+rVV10", "program": "our DFT code", "energy_above_hull_meV_per_atom": 55, "magnetic_order": "none"}, "notes_on_the_results": {"notes": ["Part of Lu 5d lies far down, among the s bands, which pull its lower mark down to −10.0 eV, and can pull its centre too, which comes out at −2.70 eV, so neither is given as a value.", "Within 1.5 eV of the Fermi level the density of states, per eV and atom and averaged over about 0.1 eV, is highest (1.29) at −1.30 eV. It stays above half of that from −1.93 to −0.18 eV, which reaches beyond those 1.5 eV. Within 1.5 eV of the Fermi level it is lowest (0.000) at +1.45 eV."]}, "run_times": {"this_property": ["Our DFT code, r²SCAN+rVV10 single point with density of states (12 atoms, 144 k-points, 896-point k-mesh for the density of states): 1.8 min on 16 vCPUs (Intel Xeon)."]}}